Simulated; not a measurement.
{"formula": "HgHfSe2", "space_group": "R-3m", "property": "orbital make-up of the electronic states", "method": {"name": "r²SCAN+rVV10, with Löwdin's projections of the states", "program": "our DFT code", "known_error": "In our tests on 61 crystals, our DFT code and VASP agreed within 0.05 eV on a centre and 1 point on a share nine times in ten, but another choice of orbitals often changes a share by 10 to 60% of itself, and typically moves a centre by 0.1 eV, or by 0.3 for an early metal's d and 0.7 for a metal's p."}, "notes": ["Our DFT code projects the states on free atoms' orbitals, made orthogonal by Löwdin's method, and our own script averages over energy, so counts and shares are approximate.", "A shell's centre is the mean energy of the middle 80% of its filled states, over all its element's atoms, and its marks are the means around their 10% and 90% points. Its count includes its share of the bonds, so a formally empty shell has one too.", "Energies are from the valence-band top, and states are counted down to −17 eV. A shell may have gaps between its marks, so its centre is a mean and needn't be a level. Weight in a distant band can pull a mark far out, and the centre too.", "The shares of the highest filled and the lowest empty state are means over any states that are degenerate with them. Those within 0.3 eV can differ, since a flatter band nearby can outweigh that state.", "These states are calculated without spin–orbit coupling, which would split Hf 5d, Hg 5d and Se 4p.", "The remaining notes are on the crystal's structure and ground state.", "Without spin–orbit coupling, a narrow gap in r²SCAN+rVV10 of a compound of Sb, Te, Hg or Tl can be too wide as well as too narrow."], "caution": "Some of these results are doubtful; see the notes after them.", "structure": {"cell": {"a": 3.715, "c": 26.867}, "sites": [["Hg", "3a", 0, 0, 0], ["Hf", "3b", 0, 0, 0.5], ["Se", "6c", 0, 0, 0.2255]], "relaxed_in": "r²SCAN+rVV10", "starting_structure": "a calculated one from the Alexandria database"}, "values": {"filled_shells": {"Hg 5d": {"electrons_per_atom": 10.0, "centre_eV": -4.91, "lower_mark_eV": -5.1, "upper_mark_eV": -4.6}, "Hf 5d": {"electrons_per_atom": 2.7, "centre_eV": null, "lower_mark_eV": null, "upper_mark_eV": -1.5}, "Se 4p": {"electrons_per_atom": 4.5, "centre_eV": -2.84, "lower_mark_eV": -4.7, "upper_mark_eV": -1.1}}, "shares_within_0.3_eV_of_the_valence_band_top_percent": {"Se 4p": 26, "Hf 5d": 4, "Hg 5d": 1, "the rest": 69}, "shares_within_0.3_eV_of_the_conduction_band_bottom_percent": {"Hf 5d": 72, "Se 4p": 17, "the rest": 11}, "shares_of_the_highest_filled_state_percent": {"Se 4p": 17, "Hg 5d": 1, "the rest": 81}, "shares_of_the_lowest_empty_state_percent": {"Hf 5d": 76, "Se 4p": 16, "the rest": 8}}, "ground_state": {"method": "r²SCAN+rVV10", "program": "our DFT code", "energy_above_hull_meV_per_atom": 45, "magnetic_order": "none"}, "notes_on_the_results": {"notes": ["Part of Hf 5d lies far down, among the s bands, which pull its lower mark down to −10.9 eV, and can pull its centre too, which comes out at −3.68 eV, so neither is given as a value.", "The rest of the states lies in shells that aren't named, such as most elements' outer s, or in no orbital, as between the atoms. At the valence-band top it is so large that the named shells are a poor description. Most metals' empty p shells aren't projected on, so their neighbours' counts and shares take in part of that weight.", "The remaining notes are on the crystal's structure and ground state.", "The crystal's relaxation began in space group C2/m with 4 atoms in the primitive cell, and ended within 0.03 Å of the higher symmetry of space group R-3m.", "The crystal's strongest bonds, judged by their lengths, formed layers before its relaxation, and now form a three-dimensional network."]}, "run_times": {"this_property": ["Our DFT code, r²SCAN+rVV10 single point with density of states (4 atoms, 9×9×9 k-mesh, 17×17×17 k-mesh for the density of states): 51 s on 16 vCPUs (Intel Xeon)."]}}